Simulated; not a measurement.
{"formula": "YAsO4", "space_group": "I4_1/amd", "property": "surface energy and band edges", "of": {"face": "(1 1 0)", "termination": "2 O, with YAs at 0.91 Å beneath it as cut"}, "method": {"name": "r²SCAN on a slab, with HSE06 for the band edges that are marked so", "program": "dft", "known_error": "In our tests on ten faces, ionisation energies were on average 0.4 eV off in HSE06 and 0.8 in r²SCAN, and up to 1.1 and 1.7 too low (MgO), and seven faces' affinities 0.3 and 0.4 eV off on average, and up to 0.9 and 1.2; the surface energy is untested."}, "notes": ["The band edges are the crystal's own, and leave out the face's states in the gap.", "The cut breaks 12.7 Y–O (2.30 Å) bonds per nm², for the two new faces together.", "The slab is bare and stoichiometric. A learned potential (PET-OMat) chose its cut and starting positions, from which r²SCAN relaxed it, with its middle held. A reconstruction may have been missed.", "The remaining notes are on the crystal's structure and ground state.", "The gap in r²SCAN is typically 20 to 30% too narrow, by our tests."], "structure": {"origin_choice": 2, "cell": {"a": 7.067, "c": 6.297}, "sites": [["Y", "4a", 0, 0.75, 0.125], ["As", "4b", 0, 0.25, 0.375], ["O", "16h", 0, 0.0686, 0.2008]], "relaxed_in": "r²SCAN", "starting_structure": "a calculated one from the Materials Project", "slab": {"atoms": 60, "thickness_A": 25.0, "surface_cell": {"a": 5.91, "b": 5.91, "gamma": 115.6}}}, "values": {"surface_energy_J_per_m2": 0.99, "ionisation_energy_eV": 8.37, "electron_affinity_eV": 3.5, "ionisation_energy_hse06_eV": 9.24, "electron_affinity_hse06_eV": 3.13, "gap_at_face_eV": 4.43, "filled_surface_states_above_valence_top_eV": 0.44, "tensile_surface_stress_averaged_over_directions_N_per_m": 1.8, "outer_atoms_move_out_from_slab_middle_A": {"O": 0.05}}, "ground_state": {"method": "r²SCAN", "program": "dft", "energy_above_hull_meV_per_atom": 0, "magnetic_order": "none"}, "run_times": {"this_property": ["The learned potential PET-OMat, first guess at the structure, which DFT may not use (12 atoms): 9 s on 4 vCPUs (AMD EPYC).", "The learned potential PET-OMat, screening and relaxations of candidate slabs, 3 runs (at most 128 atoms): from 95 s (1 face) to 9.0 min (13 faces) on 16 vCPUs (AMD EPYC), summing to 12 min.", "r²SCAN relaxation in a fixed cell, 4 runs (9 k-points, cell with vacuum): from 19 s (36 atoms, 5 steps) to 20 s (60 atoms, 4 steps) on 16 vCPUs, summing to 79 s.", "r²SCAN relaxation in a fixed cell, 2 runs (36 atoms, 9 k-points, cell with vacuum, 4 steps): 22 to 51 s each on 4 vCPUs (Intel Xeon).", "r²SCAN single point, 8 runs: from 6 s (12 atoms, 96 k-points) to 38 s (36 atoms, 16 k-points, cell with vacuum) on 4 vCPUs, summing to 2.8 min.", "r²SCAN single point, 4 runs (cell with vacuum): from 16 s (36 atoms, 16 k-points) to 25 s (60 atoms, 16 k-points) on 16 vCPUs, summing to 85 s.", "r²SCAN single point with band energies, 3 runs (60 atoms, cell with vacuum): from 38 s (16 k-points, bands at 24 k-points) to 60 s (16 k-points, bands at 38 k-points) on 16 vCPUs (AMD EPYC), summing to 2.4 min.", "r²SCAN single point with band energies, 2 runs (12 atoms, bands at 1 k-point): 6 s (32 k-points) and 6 s (45 k-points) on 4 vCPUs (AMD EPYC).", "HSE06 single point with band energies (12 atoms, 32 k-points, bands at 2 k-points): 10 s on 16 vCPUs (AMD EPYC).", "HSE06 single point, 3 runs (36 atoms, cell with vacuum): from 3.6 min (4 k-points) to 5.8 min (9 k-points) on 16 vCPUs (AMD EPYC), summing to 15 min.", "Together these used 8.9 vCPU-hours.", "These runs were for 3 cuts of its faces together."]}}